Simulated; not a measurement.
{"material": "amorphous Si₂₈Ga₁₀Se₆₂", "nominal_atomic_percent": {"Ga": 10.0, "Se": 62.0, "Si": 28.0}, "how_its_cells_were_made": "A learned potential (a NEP) cooled 6 melts of about 100 atoms (starting temperature 1200 K) at 0.7 K/ps, under 0.3 GPa, and another, PET-MAD, annealed them. VASP, in r²SCAN+rVV10 without spin, then relaxed each glass's atoms and volume at 0 K. The melts were cooled under a load, which was chosen to bring six trial glasses near their measured densities. So fast a quench leaves more disorder than a real glass has, and the composition may really crystallise or unmix.", "cell": "Number 5 of 6. One cell's values scatter about the glass's.", "atoms_in_the_cell": {"Ga": 10, "Se": 62, "Si": 28}, "structure": {"method": "A learned potential's quench, last relaxed in r²SCAN+rVV10 by our DFT code.", "cubic_cell_side_angstrom": 14.446, "positions_angstrom": {"Ga": [[1.29, 5.47, 7.48], [2.87, 5.52, 1.74], [5.89, 13.5, 8.88], [5.91, 7.32, 0.22], [8.88, 10.37, 1.57], [6.54, 5.24, 3.27], [2.15, 2.48, 13.96], [1.42, 2.22, 10.88], [5.21, 6.13, 6.52], [7.66, 8.57, 4.92]], "Se": [[1.73, 11.49, 5.81], [6.07, 4.34, 10.32], [7.39, 6.26, 5.34], [1.21, 0.82, 0.85], [13.25, 5.61, 6.64], [3.75, 4.25, 14.12], [0.44, 3.72, 12.63], [0.15, 13.24, 12.07], [1.49, 4.31, 3.17], [3.24, 1.02, 12.29], [8.93, 12.36, 12.85], [1.26, 6.75, 0.39], [2.25, 6.46, 11.18], [5.52, 3.85, 7.05], [6.93, 11.76, 1.52], [8.29, 9.81, 6.9], [4.92, 6.86, 2.35], [6.92, 5.69, 13.31], [3.39, 9.62, 10.5], [11.15, 13.4, 3.04], [2.34, 3.24, 8.96], [0.85, 8.51, 7.8], [3.35, 6.8, 5.24], [5.45, 9.85, 4.61], [9.9, 4.1, 11.5], [7.38, 9.7, 10.47], [1.8, 13.83, 8.64], [4.0, 13.12, 3.18], [8.86, 6.59, 8.93], [2.54, 9.74, 2.44], [5.38, 12.62, 11.31], [2.97, 12.11, 14.0], [5.53, 3.08, 3.37], [4.34, 8.8, 13.71], [8.83, 2.89, 8.42], [6.99, 12.98, 5.21], [5.2, 1.23, 8.93], [9.53, 8.81, 3.41], [12.65, 2.99, 8.99], [10.37, 8.78, 11.94], [8.23, 13.18, 9.12], [0.46, 12.53, 2.43], [12.99, 6.91, 10.17], [10.41, 1.03, 6.18], [8.09, 8.56, 0.14], [5.16, 7.77, 8.23], [11.49, 8.71, 7.28], [10.89, 0.44, 10.55], [13.67, 9.45, 4.4], [11.55, 2.41, 2.86], [3.21, 1.18, 5.78], [13.0, 10.89, 9.99], [7.62, 1.06, 12.13], [11.26, 0.6, 13.94], [8.61, 5.17, 1.97], [13.61, 9.26, 13.12], [4.88, 11.5, 7.91], [8.32, 0.75, 1.3], [11.44, 7.13, 0.78], [11.04, 10.94, 0.71], [11.13, 12.24, 6.96], [13.74, 0.29, 5.45]], "Si": [[12.56, 10.65, 7.74], [5.9, 11.92, 3.49], [9.32, 7.25, 1.59], [6.54, 11.03, 6.3], [0.96, 10.75, 3.79], [3.08, 1.25, 8.07], [0.01, 10.14, 6.47], [8.32, 4.55, 9.88], [0.34, 0.2, 10.27], [4.22, 3.27, 5.3], [1.95, 5.46, 13.17], [5.37, 10.62, 10.12], [9.03, 0.09, 13.68], [6.94, 7.57, 9.63], [10.59, 0.7, 1.68], [6.01, 6.39, 11.37], [11.76, 0.71, 4.38], [7.64, 13.37, 11.3], [10.57, 2.62, 9.89], [11.48, 9.06, 13.93], [4.08, 7.76, 11.73], [12.16, 14.29, 7.07], [12.73, 0.69, 9.22], [2.57, 11.93, 1.78], [1.82, 14.03, 13.45], [12.51, 8.93, 11.11], [13.27, 7.38, 7.92], [2.36, 4.67, 5.28]]}}, "density": {"method": "The volume that VASP's r²SCAN+rVV10 gave after the learned potential's quench.", "known_error": "It was about 4% under the measured density in 32 chalcogenide glasses and films.", "g_per_cm3": 3.51}, "thermal_conductivity": {"method": "Calculated by the harmonic theory of Allen and Feldman, in r²SCAN+rVV10 without spin, by our plane-wave PAW DFT code. That relaxed the cell's atoms again at its volume, to 0.003 eV/Å, and found its force constants by perturbation theory, at 420 eV and Γ. They were interpolated to 4×4×4 wavevectors, with the long-ranged forces of the Born charges. A mode's diffusivity sums its couplings to the others by the heat flux, and we gave that sum's delta function a Gaussian's standard deviation of 0.5 meV, which is four spacings of the lower half of the modes. The modes have Bose–Einstein statistics, and the structure is frozen at every temperature. Anharmonicity, the long free paths of sound waves, any electrons' heat and a film's interfaces are left out.", "known_error": "It usually reads low, and it failed its check on changes. For about 35 chalcogenide glasses and films at room temperature, it gave a median of about 0.75 of the measured value, and 0.6 to 1.15 for eight in ten. Most bulk selenides read about 0.7, as did Ge₂Sb₂Te₅, the best-measured film, while one laboratory's films and two Te-rich glasses mostly read high. It followed the changes among bulk Ge–Ga–Se glasses, but among like tellurides it did worse than assuming none. Other temperatures are unchecked, and many such glasses soften or crystallise below 600 K.", "at_300_k_w_per_m_k": 0.171, "along_x_y_and_z_at_300_k_w_per_m_k": [0.122, 0.142, 0.25], "by_temperature_w_per_m_k": {"100 K": 0.142, "150 K": 0.156, "200 K": 0.164, "250 K": 0.168, "300 K": 0.171, "400 K": 0.174, "500 K": 0.176, "600 K": 0.177}}, "dielectric_response": {"method": "Perturbation theory in r²SCAN+rVV10 by our DFT code, on one shifted k-point, with the ions' part from the harmonic modes at Γ. One soft mode can dominate that part in a cell.", "known_error": "These weren't checked against measurements, and defect levels in a quenched cell's gap can inflate them. In 99 chalcogenide cells the electronic constant was a median 6% above that of a method in VASP, and the static one 9%.", "electronic_dielectric_constant": 5.31, "static_dielectric_constant": 7.17, "mean_born_charges_e": {"Ga": 2.04, "Se": -1.24, "Si": 2.01}}, "run_times": ["r²SCAN+rVV10 relaxation, perturbation theory with a field and Allen–Feldman sums in our DFT code (100 atoms): 2,672 s on 16 vCPUs (AMD EPYC)."]}